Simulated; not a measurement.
{"formula": "GaTaO4", "space_group": "C2/m", "property": "spin–orbit splittings at the band edges", "method": {"name": "r²SCAN with spin–orbit coupling", "program": "dft", "known_error": "In our tests on 11 semiconductors with no atom heavier than tellurium, r²SCAN's split-off energies were typically 5% under the measured ones (in Carrier and Wei, arXiv:cond-mat/0403409), while its gaps are usually too narrow, and its spin splittings have had only one test against measurement (Sakano et al., arXiv:1205.3005)."}, "notes": ["The bands, and so the gap, were made self-consistent with spin–orbit coupling, with no atom moved.", "The crystal has an inversion, which with time reversal keeps every level twofold, so no band's spins are split.", "Coordinates of k are in the reciprocal axes of the conventional cell.", "The remaining notes are on the crystal's structure and ground state.", "In a wide-gap oxide of Ti, V, Nb, Ta, Mo or W, the gap in r²SCAN is typically 0 to 15% below the measured edge of absorption, by our tests."], "caution": "The crystal's structure or ground state is in some doubt; see the notes after the results.", "structure": {"cell": {"a": 12.488, "b": 3.803, "c": 6.599, "beta": 107.87}, "sites": [["Ga", "4i", 0.1964, 0, 0.3129], ["Ta", "4i", 0.1045, 0, 0.7286], ["O", "4i", 0.0548, 0, 0.3678], ["O", "4i", 0.1382, 0, 0.0154], ["O", "4i", 0.2583, 0, 0.6459], ["O", "4i", 0.3632, 0, 0.2989]], "relaxed_in": "r²SCAN", "starting_structure": "a calculated one from the Open Quantum Materials Database"}, "values": {"r²SCAN_gap_without_the_coupling_eV": 4.71, "r²SCAN_gap_with_the_coupling_eV": 4.7, "valence_top_at": "near k = (0.75, 0.47, −0.25)", "conduction_bottom_at": "near k = (0.42, 0, 0.29)", "valence_spin_splitting_meV": 0, "valence_spin_splitting_coefficient_α_eV_Å": 0, "conduction_spin_splitting_meV": 0, "conduction_spin_splitting_coefficient_α_eV_Å": 0}, "measured": ["Measured on GaTaO4 (P2/c): band gap 4.61 eV (powder, diffuse reflectance)."], "ground_state": {"method": "r²SCAN", "program": "dft", "energy_above_hull_meV_per_atom": 11, "magnetic_order": "none"}, "notes_on_the_results": {"notes": ["Without the coupling, neither edge is a threefold level that lies clear of the other bands, so no split-off energy is given.", "The remaining notes are on the crystal's structure and ground state.", "The crystal lies 11 meV per atom above another structure of this formula, one built by analogy with a form of InTaO₄, in space group P2/c."]}, "run_times": {"this_property": ["r²SCAN+SOC single point with band energies (12 atoms, 72 k-points, with a search for the band edges over many further k-points): 12 s on 16 vCPUs (AMD EPYC)."]}}